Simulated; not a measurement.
{"formula": "Sr2ZnRuO6", "space_group": "C2/m", "property": "Raman spectrum", "method": {"name": "harmonic modes at Γ, from force constants by displacements in r²SCAN", "program": "The DFT code, with our own scripts for the modes and their symmetries", "known_error": "In our tests on 8 metals, half of 23 measured Raman lines were met within 2.1%, but three were 13 to 15% off."}, "notes": ["Only a few kinds of bond are examined in naming a mode's motion, so it may also stretch others.", "The lines' areas aren't calculated.", "Scattering by magnons is left out.", "The k-points can move a metal's low modes far: in our tests a denser mesh raised one by half in one metal, and made a large imaginary one real in another.", "Wavevectors q are in the reciprocal axes of the conventional cell.", "The remaining notes are on the crystal's structure and ground state.", "Without a U, r²SCAN can turn an insulating oxide or halide with moments into a metal.", "r²SCAN can give a metal moments that are too large, or that the real one lacks, and can choose the wrong order."], "caution": "Some of these results are doubtful; see the notes after them.", "structure": {"cell": {"a": 9.626, "b": 5.556, "c": 5.621, "beta": 125.56}, "sites": [["Sr", "4i", 0.2502, 0, 0.7479], ["Zn", "2a", 0, 0, 0], ["Ru", "2d", 0, 0.5, 0.5], ["O", "4i", 0.2591, 0, 0.2064], ["O", "8j", 0.0279, 0.2579, 0.2883]], "relaxed_in": "r²SCAN", "starting_structure": "a calculated one from the Alexandria database"}, "values": {"lines_allowed_by_symmetry": 12, "strongest_line_cm-1": null, "strongest_line_percent_of_area": null, "strongest_line_efficiency_1e-9_per_cm_per_sr": null, "total_efficiency_1e-9_per_cm_per_sr": null, "lines": [{"frequency_cm-1": 50, "symmetry": "Bg", "kinetic_energy_and_motion": "O 96%"}, {"frequency_cm-1": 64, "symmetry": "Bg", "kinetic_energy_and_motion": "O 100%"}, {"frequency_cm-1": 133, "symmetry": "Bg", "kinetic_energy_and_motion": "Sr 96%"}, {"frequency_cm-1": 135, "symmetry": "Ag", "kinetic_energy_and_motion": "Sr 92%"}, {"frequency_cm-1": 138, "symmetry": "Ag", "kinetic_energy_and_motion": "Sr 83%, O 17%"}, {"frequency_cm-1": 176, "symmetry": "Ag", "kinetic_energy_and_motion": "O 75%, Sr 25%"}, {"frequency_cm-1": 392, "symmetry": "Bg", "kinetic_energy_and_motion": "O 100%"}, {"frequency_cm-1": 397, "symmetry": "Ag", "kinetic_energy_and_motion": "O 100%"}, {"frequency_cm-1": 413, "symmetry": "Ag", "kinetic_energy_and_motion": "O 100%"}, {"frequency_cm-1": 482, "symmetry": "Bg", "kinetic_energy_and_motion": "O 100%; stretches Ru–O"}, {"frequency_cm-1": 488, "symmetry": "Ag", "kinetic_energy_and_motion": "O 100%; stretches Ru–O"}, {"frequency_cm-1": 749, "symmetry": "Ag", "kinetic_energy_and_motion": "O 100%; stretches Ru–O"}], "optical_modes_by_where_symmetry_allows_them": {"Raman": "7Ag + 5Bg", "infrared": "6Au + 9Bu"}}, "ground_state": {"method": "r²SCAN", "program": "dft", "energy_above_hull_meV_per_atom": 11, "magnetic_order": "ferromagnetic"}, "notes_on_the_results": {"notes": ["In r²SCAN the crystal has no gap, so any laser would be in resonance.", "Its harmonic spectrum, by frozen waves, has a mode of 44i cm⁻¹ at the zone-boundary point q = (1, 0, 0), so the crystal may distort at 0 K, and all of this is for the undistorted structure. r²SCAN can invent an imaginary mode in a magnetic metal: in our test it gave a stable ferromagnet (hcp Co) a large one, in two programs.", "The remaining notes are on the crystal's structure and ground state.", "The ground state leaves out spin–orbit coupling, which is strong on Ru, and can change or remove the moments, and with them the order and any gap."]}, "run_times": {"this_property": ["r²SCAN finite-difference Γ-point phonons with their ground state (10 atoms, 700 k-points, spin-polarised): 16 min on 16 vCPUs (Intel Xeon)."]}}